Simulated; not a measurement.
{"formula": "Ti6AlSb2", "space_group": "P-62m", "property": "optical response and colour of a metal", "method": {"name": "r²SCAN", "program": "dft", "known_error": "In our tests on 21 metals, its reflectance near 633 nm missed the measured one by 4 percentage points in the median, but by 19 to 28 in copper, TiN and AuAl₂, and in an earlier test by 38 in VN."}, "notes": ["The spectrum is that of independent particles, without local fields or spin–orbit coupling. The free electrons' damping isn't calculated, but taken as 0.1 eV. The transitions between bands are smeared by 0.1 eV, and their lifetimes, which would smooth peaks and dips, are left out.", "A reflectance is a flat surface's at normal incidence, and the colour is that of its mirror reflection in daylight. They and ε are means over polarisations. The film is free-standing and has that mean ε, and the sunlight is AM1.5G. The sphere is far smaller than the wavelength, and a value for a range is a mean over photon energy. The dip is the lowest clear local minimum from 390 to 750 nm, and its place is only rough.", "The lowest plasmon is taken as the first energy at which ε₁ rises through zero with an ε₂ under 2, or under 5 if that zero is sharp. The strongest peak of energy loss can lie far higher. Over 8 eV ε₁ often grazes zero, so the plasmon can be many eV wide, and another zero could have counted. Its energy hasn't been tested against measurement."], "values": {"unscreened_plasma_energy_of_free_electrons_eV": 1.47, "least_unscreened_plasma_energy_over_polarisations_eV": 1.08, "polarisation_of_plasmon_and_onset": "along c", "lowest_plasmon_eV": 17.27, "interband_onset_eV": null, "reflectance_percent": {"450 nm": 50, "550 nm": 45, "633 nm": 49, "650 nm": 50}, "permittivity_at_633_nm": {"ε1": 1.4, "ε2": 16}, "dip_in_reflectance": {"wavelength_nm": 550, "reflectance_percent": 45}, "interband_ε2": {"0.5 eV": 44, "0.75 eV": 60, "1 eV": 38, "1.25 eV": 37, "1.5 eV": 27, "2 eV": 16, "3 eV": 13, "5 eV": 8.7}, "colour_CIELAB": {"L*": 74, "a*": 3, "b*": -3, "C*": 5}, "sunlight_absorbed_by_an_opaque_piece_percent": 45, "daylight_through_a_10_nm_film_percent": 28, "width_of_hyperbolic_range_eV": 0.0, "absorption_of_a_small_sphere_in_water_um2_per_um3": {"400 to 700 nm": 15, "700 to 1350 nm": 4.5}, "mean_interband_ε2_from_800_to_2500_nm": 42}, "structure": {"cell": {"a": 7.088, "c": 3.792}, "sites": [["Ti", "3f", 0.3952, 0, 0], ["Ti", "3g", 0.7619, 0, 0.5], ["Al", "1a", 0, 0, 0], ["Sb", "2d", "1/3", "2/3", 0.5]], "relaxed_in": "r²SCAN", "starting_structure": "a calculated one from the Open Quantum Materials Database"}, "ground_state": {"method": "r²SCAN", "program": "dft", "energy_above_hull_meV_per_atom": 45, "magnetic_order": "none"}, "notes_on_the_results": {"notes": ["The free electrons' plasma energy is 1.47 eV (1.1 across c and 2.0 along c). The plasmon is given for light polarised along c, where the crystal conducts best. That polarisation's ε₁ first rises through zero at 0.22 eV, but with an ε₂ of 54 that is too damped to count as a plasmon. The lowest zero that is sharp, or has little loss, is the plasmon at 17.27 eV.", "Up to 8 eV, the mean ε₂ of the transitions between bands has local peaks of 60 at 0.7 eV, 13 at 3.5 eV and 9.6 at 6.4 eV. For light polarised along c, the ε₂ of the transitions between bands is already over 1 at 0.3 eV, the lowest energy that is looked at, so no onset is given. A clear window, in which it stays under 1 just above the plasmon, is looked for only where the plasmon lies under 5 eV.", "At 633 nm, by axis, ε is −0.13 + 16i across c and 4.3 + 16i along c. Depending on the polarisation, it reflects 50% across c and 46% along c, a contrast of 4 points.", "Between 0.5 and 5 eV, a small sphere of it in water absorbs with its most prominent peak at 4.08 eV, where its cross-section for each volume is 46 μm² per μm³ and ε is −1.9 + 8.2i for the polarisation that absorbs most. The sphere's plasmon needs ε₁ near −3.5 and a small ε₂.", "From 5.17 eV to 5.81 eV, ε₁ is negative for one polarisation and positive for another, and that is the widest of several such stretches. But to count as hyperbolic it has to be larger in size than ε₂ in both, and no such range is 0.05 eV wide. Within that stretch it comes nearest at 5.52 eV, where ε is 1.7 + 7.7i across c and −2.2 + 7.2i along c."]}, "run_times": {"this_property": ["r²SCAN single point with independent-particle optics (9 atoms, 432 k-points, 133 bands, k·p interpolation between the k-points): 82 s on 4 vCPUs (Intel Xeon)."]}}